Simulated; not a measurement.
{"formula": "La4PdGa3", "space_group": "Pmm2", "property": "electric field gradients and quadrupole couplings", "method": {"name": "r²SCAN", "program": "our DFT code", "known_error": "In our tests on 74 crystals, none a known magnet or with a U, 83 quadrupole couplings lay typically 10% from the measured ones, but small ones can be far off, and in four salts with nearly degenerate d orbitals Fe's Mössbauer splittings were mostly 1.6 to 3 times too large."}, "notes": ["The gradients are for atoms at rest. Vzz is the tensor's principal value of largest size. A coupling is the size of eQVzz/h, for the isotope's tabulated quadrupole moment Q (Stone, IAEA, INDC(NDS)-0833, 2021). A site's number counts its element's sites in the structure's order.", "The gradient at Pd is what is left of large parts that cancel. In our repeats of gradients over 0.3 × 10²¹ V/m² that passed our other checks, our DFT code's and VASP's sizes differed by over a quarter at 3 of 36 sites of Pd and 12 of 55 of Pt.", "The gradients are those of the magnetic state, whose order, uneven filling of the orbitals or slight distortion can give a site a gradient or an asymmetry that the structure's symmetry forbids. Where it makes a site's atoms differ, the largest is given. An NQR line leaves out the hyperfine field of that order, which would split it."], "caution": "Some of these results are doubtful; see the notes after them.", "structure": {"cell": {"a": 4.362, "b": 4.56, "c": 10.976}, "sites": [["La", "1a", 0, 0, 0], ["La", "1b", 0, 0.5, 0.4801], ["La", "1c", 0.5, 0, 0.7069], ["La", "1d", 0.5, 0.5, 0.2077], ["Pd", "1a", 0, 0, 0.2742], ["Ga", "1b", 0, 0.5, 0.7803], ["Ga", "1c", 0.5, 0, 0.4124], ["Ga", "1d", 0.5, 0.5, 0.9198]], "relaxed_in": "r²SCAN", "starting_structure": "a calculated one from the Alexandria database"}, "values": {"sites": {"La1": {"Vzz_1e21_V_per_m2": 9.18, "asymmetry": 0.35, "isotope": "139La", "quadrupole_coupling_size_MHz": 45.7, "highest_NQR_line_MHz": 9.67}, "La2": {"Vzz_1e21_V_per_m2": 8.94, "asymmetry": 0.03, "isotope": "139La", "quadrupole_coupling_size_MHz": 44.5, "highest_NQR_line_MHz": 9.54}, "La3": {"Vzz_1e21_V_per_m2": 2.98, "asymmetry": 0.6, "isotope": "139La", "quadrupole_coupling_size_MHz": 14.8, "highest_NQR_line_MHz": 3.06}, "La4": {"Vzz_1e21_V_per_m2": 8.03, "asymmetry": 0.69, "isotope": "139La", "quadrupole_coupling_size_MHz": 40.0, "highest_NQR_line_MHz": 8.14}, "Pd": {"Vzz_1e21_V_per_m2": -11.8, "asymmetry": 0.48, "isotope": "105Pd", "quadrupole_coupling_size_MHz": 189, "highest_NQR_line_MHz": 54.4}, "Ga1": {"Vzz_1e21_V_per_m2": -2.23, "asymmetry": 0.44, "Vzz_axis": "along b", "isotope": "69Ga", "quadrupole_coupling_size_MHz": 9.23, "highest_NQR_line_MHz": 4.76}, "Ga2": {"Vzz_1e21_V_per_m2": -4.23, "asymmetry": 0.09, "Vzz_axis": "along b", "isotope": "69Ga", "quadrupole_coupling_size_MHz": 17.5, "highest_NQR_line_MHz": 8.75}, "Ga3": {"Vzz_1e21_V_per_m2": 3.25, "asymmetry": 0.44, "Vzz_axis": "along a", "isotope": "69Ga", "quadrupole_coupling_size_MHz": 13.5, "highest_NQR_line_MHz": 6.94}}}, "ground_state": {"method": "r²SCAN", "program": "our DFT code", "energy_above_hull_meV_per_atom": 37, "magnetic_order": "ferromagnetic", "kind_of_order_is_decided_in_this_method": false}, "notes_on_the_results": {"notes": ["By Löwdin's projections, Ga1's p orbital along the axis of Vzz holds 0.82 electrons, and the two across it 0.76 each on average; Ga2's p orbital along the axis of Vzz holds 0.87 electrons, and the two across it 0.80 each on average; Ga3's p orbital along the axis of Vzz holds 0.71 electrons, and the two across it 0.83 each on average. These counts move charge from anions to cations, so they compare only between sites with like neighbours, and to about 0.03 electron. In our tests an imbalance of under 0.2 electron followed the gradient poorly.", "At La1, La2, La3, La4 and Pd, a coarser mesh of k-points may change the gradient by up to a quarter, or by 0.04 × 10²¹ V/m² where it is small.", "The remaining notes are on the crystal's structure and ground state.", "The magnetic order is undecided, since a rougher run with opposed spins, which are slight within the atomic spheres, ended near or below parallel spins and wasn't followed up. DFT often gives a metal weak moments that the real one lacks, so this one's may not be real."]}, "run_times": {"this_property": ["Our DFT code, r²SCAN single point with electric field gradients, 2 runs (8 atoms, spin-polarised): 1.9 min (880 k-points) and 3.4 min (1,820 k-points) on 16 vCPUs (AMD EPYC).", "Our DFT code, r²SCAN single point (8 atoms, 432 k-points, spin-polarised): 82 s on 16 vCPUs (AMD EPYC).", "Together these used 1.8 vCPU-hours."]}}